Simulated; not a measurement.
{"fragment": "Al(CH3CH(CH2)CH3)2", "formula": "AlC8H18", "abbreviations": {"CH3CH(CH2)CH3": "isobutyl, C4H9"}, "face": "Al₃Ti(110)", "about": "Part of a network of reactions for the thermal atomic layer deposition of Al3Ti on itself. The slab was cut from the crystal at rev-vdW-DF2's lattice (a = 3.833, c = 8.610 Å), and is 8.1 Å thick, with its lowest 57% of atoms held and Al outermost. In rev-vdW-DF2 it had the lowest surface energy of 23 endings of 9 low-index faces that aren't polar, each in its smallest cell, at chemical potentials midway between those of the film's equilibria with its two neighbouring solids. In rev-vdW-DF2's tests of this slab with Cl, CO and an adatom, a finer k-mesh than the energies' moved an energy of adsorption by up to 0.03 eV (1.9%), a wider cell (where the site was the same) by 0.007 eV (0.5%), and more held layers by 0.07 eV (4.5%), where the percentages are of those energies' mean size.", "method": "Plane-wave PAW DFT. rev-vdW-DF2 made the structures and vibrations, from starts that learned potentials proposed, and r²SCAN+rVV10, optB88-vdW and RPBE are single points on those structures. optB88-vdW is close kin to rev-vdW-DF2, so their agreement shows little, and RPBE has no dispersion, so it binds large fragments too weakly. A star marks what is adsorbed. Each fragment is alone in its cell on a clean face, where a film that grows is crowded and rough. Energies are electronic, with no zero-point energy unless they say so. The slab is Al66Ti18, with its lowest 48 atoms held, in a cell of 1.40 nm² by 27.5 Å, with a dipole correction. Its k-mesh is 2×2 shifted for structures and 3×3 shifted for energies, which are extrapolated from a Gaussian smearing of 0.2 eV. Each energy had a search for lower electronic states. rev-vdW-DF2's also tested for a magnet, and the other methods have spin only where it found one. Free molecules and solids were relaxed in rev-vdW-DF2 too, in cells and meshes of their own, and each method has one cutoff for them and the slab. Atoms count as bonded within 1.22 times the sum of their covalent radii plus 0.1 Å, and hollows of different stacking aren't told apart. Wavenumbers are with the slab held still, so by the reduced mass the stretch of a bond to one of its atoms is too low, by up to about half where that atom is much the lighter.", "search": "The learned potential PET-MAD relaxed 112 starts, which were made by docking it at random sites. It then tried 96 changes to the lowest. Another learned potential relaxed 144 more starts. DFT relaxed 5 of the proposed structures.", "known_errors": ["Against 9 binding energies of H, O and small molecules on Ru, Rh and Ir, derived from measurements, the mean absolute error was 0.33 eV (29% of the mean size) in rev-vdW-DF2, 0.49 (43%) in r²SCAN+rVV10, 0.33 (29%) in optB88-vdW and 0.29 (25%) in RPBE. In rev-vdW-DF2, all of them were too strong. RPBE's error is mostly that of NH₃ and two alkanes, which it binds too weakly or not at all. In rev-vdW-DF2, 7 differences between them of over 0.2 eV (0.61 on average) were 25% off, and 100% had the right sign. So rev-vdW-DF2 missed our pass mark (0.2 eV and 25%, with differences under 50% off and 85% right in sign). Trends between faces are barely tested. No measured case had a halogen, a precursor or a large ligand, or was on Mo or a compound.", "In all 26 whole reactions that were checked against tabulated enthalpies (of metal halides, carbonyls and RuO₄), all four methods put the way from the gaseous precursor to the film too far uphill, by a mean 1.6 to 1.9 eV a molecule (47% to 57% of the mean size). Their spread doesn't show this error, and how it's shared among the steps is unknown.", "A random 75 early fragments were searched again, about three times as hard and from another seed. In rev-vdW-DF2 that found a state over 0.1 eV lower (3% of a mean formation energy) in 6 of them, by at most 0.8 eV. The larger ones among them had had about 50 to 65 starts on PET-MAD, where later ones have 112."], "first_starts_that_became_something_else_on_PET-MAD": {"Al(CH3CH(CH2)CH3)* + CH3CH(CH2)CH3*": 16}, "formation_energy_eV": {"reaction": "Al(solid) + 8 CH4(g) → Al(CH3CH(CH2)CH3)2* + 7 H2(g)", "rev-vdW-DF2": 4.06, "r²SCAN+rVV10": 4.66, "optB88-vdW": 3.85, "RPBE": 6.22, "range": "2.37 eV, 50% of their mean size (0.81 eV without RPBE)", "signs": "agree"}, "in_rev-vdW-DF2": {"bonded": "Al to 4 Al and 1 Ti", "bonds_to_the_slab_Å": {"Al1–Ti(s)": [2.89], "Al1–Al(s)": [3.02, 3.04, 3.04, 3.05]}, "own_bonds_Å": {"Al1–C2": 2.02, "C2–C5": 1.54, "C5–C7": 1.53, "C5–C11": 1.53, "Al1–C15": 2.02, "C15–C18": 1.54, "C18–C20": 1.53, "C18–C24": 1.53}, "bader_charge_e": -0.11, "bader_charges_e": {"Al1": 1.39, "C2": -0.66, "C5": 0.09, "C7": 0.02, "C11": 0.01, "C15": -0.66, "C18": 0.09, "C20": 0.02, "C24": 0.01}, "work_function_eV": {"clean": 4.3, "with_it": 4.23}, "d_band_centre_of_the_bonded_atoms_when_clean_eV": 1.23, "largest_move_of_a_slab_atom_Å": 0.04, "wavenumbers_cm-1": "31 36 39 44 52 72 79 92 102 124 140 214 226 241 243 269 271 320 322 371 382 405 407 557 593 630 653 798 801 893 894 918 919 936 937 983 988 1035 1040 1136 1140 1145 1146 1179 1186 1286 1293 1305 1308 1341 1342 1360 1361 1377 1379 1422 1423 1435 1435 1445 1445 1448 1449 2861 2866 2891 2892 2900 2901 2908 2912 2921 2922 2952 2953 2980 2981 2986 2988 2999 3000", "structure_Å": "Al1 0.00 0.00 1.62; C2 1.65 0.02 2.78; H3 2.57 -0.14 2.18; H4 1.73 1.06 3.16; C5 1.67 -0.94 3.98; H6 0.79 -0.72 4.62; C7 2.92 -0.73 4.83; H8 2.99 0.31 5.18; H9 3.83 -0.95 4.24; H10 2.93 -1.39 5.72; C11 1.56 -2.41 3.55; H12 2.41 -2.69 2.91; H13 1.56 -3.09 4.42; H14 0.64 -2.61 2.98; C15 -1.64 0.01 2.80; H16 -1.73 -1.02 3.20; H17 -2.56 0.17 2.20; C18 -1.63 1.00 3.98; H19 -0.75 0.78 4.61; C20 -2.88 0.83 4.85; H21 -2.96 -0.20 5.22; H22 -3.79 1.05 4.26; H23 -2.87 1.51 5.72; C24 -1.51 2.46 3.52; H25 -0.58 2.63 2.93; H26 -1.49 3.15 4.37; H27 -2.36 2.74 2.88; Ti(s) 0.00 -0.01 -1.27; Al(s) -1.38 -2.16 -0.01; Al(s) 1.38 2.14 -0.01; Al(s) 1.38 -2.16 -0.03; Al(s) -1.38 2.14 -0.03"}, "doubts": ["Some of these results are doubtful; see the notes after them."], "notes_on_the_results": {"doubts": ["In DFT 2 of its 5 starts didn't stay whole, and the lowest of those became Al(CH3CH(CH2)CH3)* + CH3CH(CH2)CH3*, so this minimum may be a high and short-lived one, whose energy is no guide to how strongly the face binds it."]}, "run_times": ["a search for a fragment's poses with the learned potential PET-MAD (111 atoms): 1,046 s on 16 vCPUs (AMD EPYC).", "relaxations with a learned potential, and not DFT (111 atoms): 26 s on one shared H100.", "rev-vdW-DF2 relaxation of a slab, 6 runs (84 to 111 atoms): 22 to 376 s each on 16 vCPUs (AMD EPYC, Intel Xeon).", "rev-vdW-DF2 single point on a slab, with a search for lower electronic states, 3 runs (84 to 111 atoms): 15 to 220 s each on 16 vCPUs (AMD EPYC).", "r²SCAN+rVV10 single point on a slab, with a search for lower electronic states, 2 runs (84 to 111 atoms): 85 to 259 s each on 16 vCPUs (AMD EPYC, Intel Xeon).", "optB88-vdW single point on a slab, with a search for lower electronic states, 2 runs (84 to 111 atoms): 29 to 50 s each on 16 vCPUs (AMD EPYC).", "RPBE single point on a slab, with a search for lower electronic states, 2 runs (84 to 111 atoms): 21 to 40 s each on 16 vCPUs (AMD EPYC).", "rev-vdW-DF2 force constants of an adsorbate by finite differences in the DFT code, 5 runs (111 atoms): 579 to 1,431 s each on 16 vCPUs (AMD EPYC, Intel Xeon)."]}